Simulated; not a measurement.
{"formula": "LaAu3Ga7", "space_group": "R-3c", "property": "optical response and colour of a metal", "method": {"name": "r²SCAN", "program": "dft", "known_error": "In our tests on 21 metals, its reflectance near 633 nm missed the measured one by 4 percentage points in the median, but by 19 to 28 in copper, TiN and AuAl₂, and in an earlier test by 38 in VN."}, "notes": ["The spectrum is that of independent particles, without local fields or spin–orbit coupling. The free electrons' damping isn't calculated, but taken as 0.1 eV. The transitions between bands are smeared by 0.1 eV, and their lifetimes, which would smooth peaks and dips, are left out.", "A reflectance is a flat surface's at normal incidence, and the colour is that of its mirror reflection in daylight. They and ε are means over polarisations. The film is free-standing and has that mean ε, and the sunlight is AM1.5G. The sphere is far smaller than the wavelength, and a value for a range is a mean over photon energy.", "r²SCAN puts the filled d bands of Au too high, so any transitions from them begin too low, in a true metal by some tenths of an eV. r²SCAN misplaces the f levels of La, so the transitions from or to them are unreliable.", "The lowest plasmon is taken as the first energy at which ε₁ rises through zero with an ε₂ under 2, or under 5 if that zero is sharp. The strongest peak of energy loss can lie far higher. Over 8 eV ε₁ often grazes zero, so the plasmon can be many eV wide, and another zero could have counted. Its energy hasn't been tested against measurement."], "structure": {"cell": {"a": 8.241, "c": 21.061}, "sites": [["La", "6b", 0, 0, 0], ["Au", "18e", 0.3135, 0, 0.25], ["Ga", "6a", 0, 0, 0.25], ["Ga", "36f", 0.0126, 0.2041, 0.1351]], "relaxed_in": "r²SCAN", "starting_structure": "a calculated one from the Alexandria database"}, "values": {"unscreened_plasma_energy_of_free_electrons_eV": 3.43, "least_unscreened_plasma_energy_over_polarisations_eV": 2.14, "polarisation_of_plasmon_and_onset": "across c", "lowest_plasmon_eV": 14.1, "interband_onset_eV": null, "reflectance_percent": {"450 nm": 64, "550 nm": 65, "633 nm": 66, "650 nm": 67}, "permittivity_at_633_nm": {"ε1": -7.3, "ε2": 34}, "interband_ε2": {"0.5 eV": 42, "0.75 eV": 45, "1 eV": 56, "1.25 eV": 57, "1.5 eV": 49, "2 eV": 33, "3 eV": 18, "5 eV": 5.8}, "plasmonic_quality_−ε1/ε2_at_633_nm": 0.21, "colour_CIELAB": {"L*": 85, "a*": 0, "b*": 1, "C*": 1}, "sunlight_absorbed_by_an_opaque_piece_percent": 34, "daylight_through_a_10_nm_film_percent": 14, "width_of_hyperbolic_range_eV": 0.0, "absorption_of_a_small_sphere_in_water_um2_per_um3": {"400 to 700 nm": 10, "700 to 1350 nm": 2.7}, "mean_interband_ε2_from_800_to_2500_nm": 51}, "ground_state": {"method": "r²SCAN", "program": "dft", "energy_above_hull_meV_per_atom": 11, "magnetic_order": "none"}, "notes_on_the_results": {"notes": ["The free electrons' plasma energy is 3.43 eV (3.9 across c and 2.1 along c). The plasmon is given for light polarised across c, where the crystal conducts best. That polarisation's ε₁ first rises through zero at 0.58 eV, but with an ε₂ of 56 that is too damped to count as a plasmon. The lowest zero that is sharp, or has little loss, is the plasmon at 14.10 eV.", "Up to 8 eV, the mean ε₂ of the transitions between bands has a local peak of 60 at 1.1 eV. For light polarised across c, the ε₂ of the transitions between bands is already over 1 at 0.3 eV, the lowest energy that is looked at, so no onset is given. A clear window, in which it stays under 1 just above the plasmon, is looked for only where the plasmon lies under 5 eV.", "At 633 nm, by axis, ε is −12 + 32i across c and 2.7 + 37i along c. Depending on the polarisation, it reflects 68% across c and 62% along c, a contrast of 6 points.", "The absorption of a small sphere of it in water has no strong, clear peak between 0.5 and 5 eV, but rises to 80 μm² per μm³ by 5 eV. The sphere's plasmon needs ε₁ near −3.5 and a small ε₂.", "From 1.35 eV to 2.11 eV, ε₁ is negative for one polarisation and positive for another, and that is the widest of several such stretches. But to count as hyperbolic it has to be larger in size than ε₂ in both, and no such range is 0.05 eV wide. Within that stretch it comes nearest at 1.67 eV, where ε is −12 + 43i across c and 11 + 40i along c."]}, "run_times": {"this_property": ["r²SCAN single point with independent-particle optics (22 atoms, 162 k-points, 81-point k-mesh for the optics, 304 bands, k·p interpolation between the k-points): 83 s on 16 vCPUs (Intel Xeon)."]}}